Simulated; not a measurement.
{"formula": "TlAg2RuCl6", "space_group": "R-3", "property": "band gap", "method": {"name": "HSE06, without phonons or spin–orbit coupling", "program": "dft", "known_error": "In our one test on a magnet of a 4d or 5d metal HSE06's gap was about 2 eV wider than the measured one, and in 44 magnetic insulators of 3d metals it missed by 0.7 eV on average."}, "notes": ["Whether the gap is direct is judged in the zone of the magnetic cell, which is twice as large as the crystal's primitive cell and folds its bands.", "Spin–orbit coupling, which is left out, may narrow this gap.", "In our tests on 202 insulators with thallium, it took 0.15 eV off the gap in the median, and up to 1.0.", "An atomic sphere holds only a third to three quarters of a 4d or 5d ion's spin.", "The remaining notes are on the crystal's structure and ground state.", "The magnetic orders were compared without spin–orbit coupling, which is strong on Ru, and can change which is lowest.", "r²SCAN+rVV10 can choose the wrong magnetic order, or give one to a crystal that really has none."], "values": {"band_gap_eV": 1.82, "gap_type": "indirect", "least_direct_gap_eV": 1.88, "band_gap_with_spin_orbit_eV": null, "sizes_of_the_largest_moments_within_atomic_spheres_μB": {"Ru": 0.77}}, "structure": {"cell": {"a": 6.676, "c": 20.03}, "sites": [["Tl", "3a", 0, 0, 0], ["Ag", "6c", 0, 0, 0.1615], ["Ru", "3b", 0, 0, 0.5], ["Cl", "18f", -0.0219, 0.2789, 0.5679]], "relaxed_in": "r²SCAN+rVV10", "starting_structure": "a calculated one from the Alexandria database"}, "ground_state": {"method": "r²SCAN+rVV10", "program": "dft", "energy_above_hull_meV_per_atom": 60, "band_gap_eV": 0.42, "band_gap_with_spin_orbit_eV": 0.36, "magnetic_order": "antiferromagnetic"}, "notes_on_the_results": {"notes": ["HSE06 with spin–orbit coupling isn't set up here for magnets. The change that the coupling makes in r²SCAN+rVV10 would leave a gap of 1.76 eV, but what it does to this partly filled shell there needn't hold in HSE06."]}, "run_times": {"this_property": ["HSE06 single point with band energies (20 atoms, 18 k-points, bands at 6 k-points, spin-polarised): 2.0 min on 32 vCPUs (Intel Xeon)."]}}